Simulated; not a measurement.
{"formula": "CaNi6As4", "space_group": "P-6m2", "property": "orbital make-up of the electronic states", "method": {"name": "r²SCAN, with Löwdin's projections of the states", "program": "our DFT code", "known_error": "In our tests on 61 crystals, our DFT code and VASP agreed within 0.05 eV on a centre and 1 point on a share nine times in ten, but another choice of orbitals often changes a share by 10 to 60% of itself, and typically moves a centre by 0.1 eV, or by 0.3 for an early metal's d and 0.7 for a metal's p."}, "notes": ["Our DFT code projects the states on free atoms' orbitals, made orthogonal by Löwdin's method, and our own script averages over energy, so counts and shares are approximate.", "A shell's centre is the mean energy of the middle 80% of its filled states, over all its element's atoms, and its marks are the means around their 10% and 90% points. Its count includes its share of the bonds, so a formally empty shell has one too.", "Energies are from the Fermi level, and states are counted down to −12 eV, or −17 for As 4s and As 4p. A shell may have gaps between its marks, so its centre is a mean and needn't be a level. Weight in a distant band can pull a mark far out, and the centre too.", "Densities of states are of both spins, and are converged to about 5%, except beside narrow peaks and in dips. Those at the Fermi level are averaged over about 0.1 eV, so beside a steep edge they take in its tail.", "The rest of the states lies in shells that aren't named, such as most elements' outer s, or in no orbital, as between the atoms. Most metals' empty p shells aren't projected on, so their neighbours' counts and shares take in part of that weight.", "The empty d shell of Ca is projected on for the shares, and not for the counts.", "The d shell of Ca is wide enough to take in part of the neighbours' states, so its weight at the Fermi level can be too high."], "values": {"filled_shells": {"Ni 3d": {"electrons_per_atom": 8.9, "centre_eV": -2.19, "lower_mark_eV": -4.1, "upper_mark_eV": -0.9}, "As 4s": {"electrons_per_atom": 1.7, "centre_eV": -12.33, "lower_mark_eV": -13.7, "upper_mark_eV": -7.7}, "As 4p": {"electrons_per_atom": 3.9, "centre_eV": -4.76, "lower_mark_eV": -7.0, "upper_mark_eV": -1.5}}, "states_at_the_fermi_level_per_eV_per_atom": 0.51, "mean_states_per_eV_per_atom_in_ranges_from_the_fermi_level": {"−1.5 to 0 eV": 0.82, "−0.3 to 0 eV": 0.76, "0 to 0.3 eV": 0.43, "0 to 1.5 eV": 0.45}, "shares_at_the_fermi_level_percent": {"Ni 3d": 64, "As 4p": 24, "Ca 3d": 4, "As 4s": 3, "the rest": 5}, "states_at_the_fermi_level_per_eV_per_atom_of_its_element": {"Ca 3d": 0.21, "Ni 3d": 0.59, "As 4s": 0.048, "As 4p": 0.34}}, "structure": {"cell": {"a": 6.839, "c": 3.713}, "sites": [["Ca", "1a", 0, 0, 0], ["Ni", "3j", 0.5395, 0.4605, 0], ["Ni", "3k", 0.205, 0.795, 0.5], ["As", "1c", "1/3", "2/3", 0], ["As", "3k", 0.8137, 0.1863, 0.5]], "relaxed_in": "r²SCAN", "starting_structure": "a calculated one from the Alexandria database"}, "ground_state": {"method": "r²SCAN", "program": "our DFT code", "energy_above_hull_meV_per_atom": 61, "magnetic_order": "none"}, "notes_on_the_results": {"notes": ["Within 1.5 eV of the Fermi level the density of states, per eV and atom and averaged over about 0.1 eV, is highest (1.69) at the lower end of that range. Within 1.5 eV of the Fermi level it is lowest (0.25) at +1.45 eV."]}, "run_times": {"this_property": ["Our DFT code, r²SCAN single point with density of states, 2 runs (11 atoms, 360 k-points, 2,178-point k-mesh for the density of states): 29 to 37 s each on 16 vCPUs (AMD EPYC).", "Of these, the runs added for the analysis of the shells (methods run: r²SCAN) used 9.9 vCPU-minutes.", "Of these, the runs added for the analysis of the Fermi level (methods run: r²SCAN) used 7.7 vCPU-minutes.", "A calculation may also rest on runs that weren't added for it."]}}